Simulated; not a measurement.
{"film": "amorphous InGaZnO₄ of low density (5.53 g/cm³)", "defect": "one added H", "method": "Plane-wave PAW DFT in VASP 6.6.1, with the potentials In_d, Ga_d_GW, Zn, O and H, at 450 eV, in a periodic amorphous cell of about 72 metal atoms, made self-consistent at the one k-point (¼, ¼, ¼). Each run begins with a rough one in PBEsol, which in a charged cell gives a BRMIX warning, as it starts from neutral atoms. Every run is a single point at a structure that r²SCAN relaxed in our DFT code, in a cell that a learned potential had quenched. A defect's structure is a minimum from a search about one site. It needn't be the lowest there, nor its charge the stable one. The cell has one defect for about 100 O, and a uniform background cancels any charge. Its O are matched to the perfect film's by the least movement, which also names any vacant site, and a distance from the defect is from the nearest of that site and its H. r²SCAN and LAK are meta-GGAs, and HSE06 is a screened hybrid. A quadrupole coupling, as NMR sees it, is C_Q = eQV_zz/h, where V_zz is the largest principal value in size of the electric field gradient at the nucleus, with the atoms at rest and no spin. η is that tensor's asymmetry, from 0 to 1, and near 1 the sign of C_Q means little. Q is 2.85783 for ²H, −25.58 for ¹⁷O, 772 for ¹¹⁵In, 107 for ⁷¹Ga and 122 for ⁶⁷Zn, in mb (Pyykkö, Mol. Phys. 116, 1328, 2018), the last good to 8%. The cores are frozen, so their polarisation is left out. The atoms described are any H, any hydroxyl's O, the nearest metal to any H on metal and, where electrons are trapped, the nearby metal or pair of metals whose spheres gain most s electrons in r²SCAN. Beside an H, those must also match the metals that hold the electrons in our DFT code. If that leaves no O or no metal, the most changed one is added, which is that within 4 Å whose 1s level the defect moves most, up or down. In, Ga and Zn count as bonded to O within 2.65, 2.35 and 2.5 Å, and to H within 2.45, 2.2 and 2.25, and H to O within 1.3.", "film's_making": "The film is modelled by 8 cubic, periodic and stoichiometric cells of 168 atoms, with no surface and no hydrogen of their own. A learned potential cooled each from a melt, at 10 K/ps from 1,900 to 700 K, in a swollen box that it then released, which left it less dense, with wider voids. r²SCAN relaxed the cells to zero pressure, though a cube keeps a shear stress of about 1 GPa, and aged them: it put a vacancy (neutral, and +2) or a proton at each O, or a hydride beside each metal atom, relaxed, undid that and relaxed again, and kept any form that was over 0.04 eV lower with no O–O or metal–metal bond. A wider search can still find lower ones. A sputtered or ALD film isn't made so, and its structure may differ.", "known_errors": "Against PySCF's r²SCAN with all electrons in 11 small molecules, the gradients at In, Ga and Zn were on average 10 to 12% too small with the usual potentials, and 2 to 4% with semicore ones, which free the next s and p shells. With either they were about 4% too small at O, and 3% too large at H. In four cells of amorphous InGaZnO₄, semicore potentials raised In's by 10%, Ga's by 9% and Zn's by 4%. No value here is corrected for that. In five defects' cells with the usual potentials, a cutoff of 600 eV or four k-points moved an element's in r²SCAN by under 1% on average. No larger cell was tried, and no second code has repeated a film.", "lab_check": "Against seven measured couplings of Zn, Ga and O in crystalline oxides and hydroxides, r²SCAN's median miss was 20%, which misses our bar of 15%, LAK's 20% and HSE06's 18%. r²SCAN's were 20 to 26% too small at three Ga, 43% at the one Zn, and up to 17% too large at three O. With semicore potentials, which we tried afterwards, its median miss was 18%. We found none at In or H, or in a film.", "series": "Quadrupole couplings: added H atoms in amorphous InGaZnO₄ of low density (5.53 g/cm³)", "cell": {"name": "cell 1, site 145", "atoms_with_no_defect": "In24 Ga24 Zn24 O96", "side_Å": 13.11, "film's_density_g/cm³": 5.53}, "charge": "−1", "hydrogen_is": "H on metal", "atoms_within_4_Å_of_the_defect_or_described_below,_by_their_numbers_in_this_cell,_xyz_in_Å": "H 168: 0.00 0.00 0.00; In 3: -1.38 1.02 0.13; O 80: 2.44 0.31 0.21; Zn 62: 1.69 0.45 2.00; In 8: 1.73 2.02 -0.63; O 145: -0.18 2.90 -0.60; O 112: -2.85 -0.54 0.72; O 84: -1.53 2.29 1.85; O 93: 0.34 -0.07 3.31; O 90: 1.87 1.08 -2.57; O 164: 1.51 2.47 1.88; O 91: -2.78 1.93 -1.03; Zn 63: -0.97 1.35 3.49; Ga 45: -0.28 -1.79 3.49", "about_this_form": ["This form came from a search for H on metal, which usually isn't the lowest at this charge: in r²SCAN a hydroxyl beside a metal–metal bond is often lower.", "The film doesn't go back once this defect is undone, so its changes include a lasting rearrangement."], "nuclei": [{"nucleus": "²H of atom 168", "is": "an H on metal", "neighbours_(and_how_many_O_each_metal_has)": "In at 1.72 Å (4 O); nearest O at 2.46 and 2.97 Å", "C_Q_MHz": {"r²SCAN": 0.056, "LAK": 0.059, "HSE06": 0.056}, "η": {"r²SCAN": 0.06, "LAK": 0.07, "HSE06": 0.05}}, {"nucleus": "¹⁷O of atom 80", "is": "the most changed O within 4 Å", "neighbours_(and_how_many_O_each_metal_has)": "Zn at 1.95 Å (4 O), Zn at 1.95 Å (5 O), In at 2.04 Å (5 O)", "from_the_defect_Å": 2.46, "in_the_perfect_film": "Zn at 1.97 Å (4 O), In at 2.07 Å (5 O), In at 2.15 Å (6 O)", "moved_from_there_Å": 1.88, "in_the_perfect_film_in_r²SCAN": {"C_Q_MHz": 5.77, "η": 0.32}, "C_Q_MHz": {"r²SCAN": 4.68, "LAK": 4.23, "HSE06": 4.96}, "η": {"r²SCAN": 0.67, "LAK": 0.7, "HSE06": 0.7}}, {"nucleus": "¹¹⁵In of atom 3", "is": "the nearest metal to an H on metal", "neighbours": "O at 2.04, 2.15, 2.22 and 2.35 Å; H at 1.72 Å; nearest metal Ga at 3.29 Å", "from_the_defect_Å": 1.72, "in_the_perfect_film": "O at 2.06, 2.07, 2.15, 2.19 and 2.32 Å; nearest metal Ga at 3.13 Å", "moved_from_there_Å": 0.07, "in_the_perfect_film_in_r²SCAN": {"C_Q_MHz": -300, "η": 0.26}, "C_Q_MHz": {"r²SCAN": -486, "LAK": -477, "HSE06": -508}, "η": {"r²SCAN": 0.09, "LAK": 0.1, "HSE06": 0.09}}], "other_atoms_within_4_Å": {"columns": "the atom (and its neighbours), its distance from the defect in Å, C_Q in MHz in the perfect film in r²SCAN, the same here in r²SCAN, LAK and HSE06, and η here in r²SCAN", "rows": ["Zn 62 (4 O) 2.66 12.7 32.8 33.5 33.2 0.56", "In 8 (5 O, was 6 O) 2.74 -169 -198 -196 -211 0.96", "O 145 (In4, was In3Ga) 2.97 -2.88 -3.41 -3.28 -3.51 0.06", "O 112 (InGa2) 2.98 6.93 6.53 6.13 6.73 0.39", "O 84 (In3Zn) 3.32 -1.72 1.65 1.59 1.74 0.28", "O 93 (GaZn2, was InGaZn2) 3.33 1.89 2.91 2.58 3.09 0.87", "O 90 (InGaZn) 3.36 5.53 5.22 4.79 5.40 0.91", "O 164 (In2GaZn, was InGaZn) 3.45 4.56 3.79 3.55 3.96 0.13", "O 91 (InGaZn) 3.54 3.29 4.82 4.43 5.07 0.44", "Zn 63 (4 O) 3.87 -15.7 -15.4 -15.6 -15.9 0.93", "Ga 45 (4 O) 3.94 12.6 10.8 10.8 11.4 0.32"]}, "run_times": ["r²SCAN ground state, with core levels and field gradients, in VASP, 2 runs (168 to 169 atoms): 919 to 1,008 s each on 16 vCPUs (AMD EPYC).", "LAK ground state, with core levels and field gradients, in VASP (169 atoms): 731 s on 16 vCPUs (AMD EPYC).", "HSE06 ground state, with core levels and field gradients, in VASP (169 atoms): 2,991 s on 16 vCPUs (AMD EPYC)."]}